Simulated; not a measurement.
{"material": "amorphous Sn₇₄In₁₅Zn₁₁ oxide", "family": "amorphous oxide semiconductors", "design": {"base": "Sn", "second": "In", "second_percent": 15, "third": "Zn", "third_percent": 11, "fourth": null, "fourth_percent": 0}, "nominal_atomic_percent": {"In": 5.33, "O": 64.48, "Sn": 26.29, "Zn": 3.91}, "method": "One cell of this glass, which learned potentials quenched from the melt and DFT then relaxed. One cell's values scatter about the glass's. Springs kept the hot anions from pairing. So fast a quench leaves more disorder than a real glass has, and the composition may really crystallise or unmix. VASP then calculated the cells in r²SCAN+rVV10 at one k-point, without spin. A cell counts as relaxed if no force is over 0.15 eV/Å. A learned potential proposes how the ions follow a strain or a field, and directions in which it slides are pinned. That can leave one cell's modulus a fifth too high. The moduli are Voigt's averages, an upper bound. Neighbours are counted within 1.32 times the cation's usual distance to its three nearest anions, and their means are over the cations. The mean bond length averages each kind of bond's median. The formation energy is from the elements' crystals and molecules, whose runs had their own cutoff and k-meshes, with no correction. The electrons' responses are plain r²SCAN's. ε∞ is from our DFT code, by perturbation theory on a 3×3×3 mesh, with the cells as VASP had relaxed them. The ions' part of κ is VASP's, with Born charges from a finite field at one k-point. The spectrum is VASP's, of independent electrons on a 3×3×3 mesh, with the empty bands raised by HSE06's shift. Tauc's line is fitted where α is 30,000 to 200,000 per cm, and no gap is given where it ends well below the cells' lowest transitions. The index is at 633 nm, from our DFT code's ε∞, with that spectrum's dispersion.", "check_against_measurements": {"summary": "Against measurements on dense films and bulk glasses of oxides and oxynitrides, this method's mean error, and its root-mean-square error in a change, were: density 1% low and 5% (45 cases); Young's modulus 18% low and 21% (29 cases); index 1% high and 3% (34 cases); dielectric constant κ 3% low and 37% (76 cases); Tauc gap 13% low and 23% (31 cases, and 1 with no value). Over amorphous materials of all sorts, they were 1% high and 2% for 50 bond lengths, and 1% high and 13% for 53 coordination numbers. No formation energy or thermal conductivity was compared. Those cases had ε∞ from VASP's finite field at one k-point, so the index and κ with our DFT code's ε∞ haven't been compared with measurements.", "properties": {"density": {"bar": "met", "least_change_taken_as_resolved": "12%"}, "Young's modulus": {"bar": "missed, with an error in a change of 21% (23% among films), against a bar of 11% and 64% for predicting no change", "least_change_taken_as_resolved": "26%"}, "refractive index": {"bar": "missed, with an error in a change of 4.1% among films, against a bar of 3.5% and 19% for predicting no change", "least_change_taken_as_resolved": "7%"}, "dielectric constant κ": {"bar": "missed, with an error in a change of 37% (45% among films), against a bar of 15% and 90% for predicting no change", "least_change_taken_as_resolved": "57%"}, "mean bond length": {"bar": "missed, with an error in a change of 2.7% among films, against a bar of 2% and 22% for predicting no change", "least_change_taken_as_resolved": "4%"}, "mean coordination number": {"bar": "missed, with an error in a change of 13% (15% among films), against a bar of 10% and 69% for predicting no change", "least_change_taken_as_resolved": "17%"}}}, "atoms_in_the_cell": {"In": 6, "O": 65, "Sn": 26, "Zn": 4}, "density_g_per_cm3": 6.392, "youngs_modulus_gpa": 122.955, "mean_coordination": 5.694, "mean_bond_length_angstrom": 2.084, "formation_energy_ev_per_atom": -1.713, "static_dielectric_constant": 14.491, "refractive_index": 2.137, "bulk_modulus_gpa": 112.034, "shear_modulus_gpa": 46.677, "electronic_dielectric_constant": 4.29, "hse06_gap_between_levels_at_gamma_ev": 2.083, "failures": [], "structure_from_the_learned_potential": {"cubic_cell_side_angstrom": 10.984, "positions_angstrom": {"In": [[1.283, 6.702, 7.343], [4.051, 5.129, 6.715], [5.395, 4.25, 0.386], [1.737, 3.335, 8.344], [0.736, 4.608, 4.672], [3.032, 6.34, 10.172]], "O": [[5.316, 2.375, 10.567], [10.07, 8.997, 2.018], [3.225, 8.059, 0.432], [8.027, 9.341, 0.681], [0.511, 4.552, 6.832], [10.345, 0.817, 10.795], [3.436, 8.17, 8.803], [9.534, 9.562, 9.457], [5.615, 6.61, 7.417], [0.268, 0.242, 6.744], [10.424, 7.605, 7.37], [4.745, 5.257, 9.616], [2.522, 5.328, 8.303], [1.462, 7.664, 2.74], [10.774, 2.549, 8.452], [3.064, 0.999, 4.985], [4.262, 7.185, 3.3], [8.239, 2.766, 10.764], [10.24, 9.176, 4.925], [5.842, 4.023, 2.418], [7.528, 9.335, 3.455], [1.217, 10.003, 0.669], [7.129, 5.199, 10.59], [8.374, 0.78, 8.276], [2.822, 5.261, 4.672], [4.196, 5.695, 1.261], [0.474, 4.828, 2.657], [7.793, 7.888, 5.824], [2.176, 2.812, 10.457], [1.45, 5.677, 0.265], [6.673, 6.963, 1.922], [5.344, 9.859, 1.588], [9.404, 2.554, 5.971], [3.136, 7.27, 6.396], [9.578, 6.721, 0.532], [5.808, 8.094, 10.37], [7.978, 7.555, 9.051], [6.921, 2.98, 4.902], [1.244, 10.97, 9.202], [3.537, 10.502, 7.245], [3.43, 2.996, 7.076], [10.639, 3.716, 0.213], [9.373, 6.691, 3.515], [5.393, 5.197, 5.102], [8.739, 3.763, 2.073], [5.194, 8.836, 5.392], [6.638, 0.211, 10.467], [7.764, 3.381, 7.94], [0.787, 2.03, 1.721], [9.726, 5.371, 9.115], [6.355, 9.555, 7.834], [2.125, 9.297, 4.651], [0.524, 0.273, 3.598], [8.841, 5.487, 6.133], [6.005, 0.526, 5.532], [8.484, 0.195, 5.473], [2.997, 3.495, 2.588], [5.886, 1.756, 7.738], [8.672, 1.104, 2.525], [3.474, 0.017, 10.291], [0.694, 6.689, 5.221], [0.722, 2.537, 4.574], [0.983, 7.739, 9.513], [6.118, 1.3, 2.14], [3.093, 0.93, 1.716]], "Sn": [[4.805, 0.65, 0.633], [9.678, 7.321, 5.444], [4.57, 8.654, 7.234], [4.954, 7.818, 1.405], [4.375, 5.085, 3.303], [7.513, 1.793, 6.395], [7.241, 10.627, 2.017], [1.507, 3.95, 1.168], [9.602, 4.082, 7.424], [4.353, 1.21, 6.525], [9.96, 7.456, 9.312], [8.43, 7.778, 2.191], [9.725, 2.177, 1.145], [7.264, 2.798, 3.032], [10.362, 0.982, 5.131], [2.156, 1.703, 3.373], [6.992, 9.668, 5.443], [9.008, 4.791, 10.972], [1.67, 0.927, 0.095], [7.291, 9.438, 9.634], [2.32, 9.287, 10.053], [0.486, 9.27, 3.402], [7.029, 1.976, 9.395], [6.3, 6.472, 9.287], [10.368, 0.531, 8.61], [2.61, 7.381, 4.423]], "Zn": [[1.966, 10.515, 6.098], [10.214, 9.883, 0.344], [6.938, 6.103, 5.824], [0.284, 6.541, 1.734]]}}, "structure_relaxed_by_dft": {"cubic_cell_side_angstrom": 10.967, "positions_angstrom": {"In": [[1.286, 6.704, 7.341], [4.045, 5.121, 6.708], [5.384, 4.245, 0.39], [1.733, 3.335, 8.326], [0.723, 4.602, 4.666], [3.032, 6.334, 10.158]], "O": [[5.304, 2.371, 10.559], [10.058, 8.971, 2.001], [3.213, 8.058, 0.44], [8.01, 9.32, 0.674], [0.513, 4.551, 6.828], [10.324, 0.815, 10.775], [3.415, 8.152, 8.787], [9.512, 9.552, 9.436], [5.608, 6.597, 7.402], [0.253, 0.23, 6.729], [10.408, 7.612, 7.355], [4.737, 5.238, 9.593], [2.521, 5.319, 8.292], [1.468, 7.634, 2.728], [10.758, 2.541, 8.445], [3.066, 1.004, 4.975], [4.262, 7.181, 3.301], [8.227, 2.75, 10.753], [10.236, 9.172, 4.881], [5.835, 4.019, 2.423], [7.512, 9.32, 3.444], [1.221, 9.996, 0.694], [7.119, 5.18, 10.57], [8.35, 0.776, 8.267], [2.812, 5.246, 4.664], [4.174, 5.691, 1.258], [0.467, 4.815, 2.648], [7.786, 7.879, 5.816], [2.173, 2.808, 10.432], [1.44, 5.673, 0.249], [6.656, 6.944, 1.912], [5.339, 9.85, 1.594], [9.391, 2.534, 5.973], [3.132, 7.266, 6.384], [9.549, 6.713, 0.525], [5.794, 8.08, 10.357], [7.961, 7.542, 9.032], [6.919, 2.974, 4.908], [1.244, 10.945, 9.188], [3.528, 10.483, 7.244], [3.427, 2.99, 7.065], [10.629, 3.709, 0.202], [9.359, 6.68, 3.511], [5.387, 5.179, 5.094], [8.732, 3.762, 2.08], [5.178, 8.815, 5.375], [6.63, 0.209, 10.454], [7.743, 3.387, 7.941], [0.786, 2.032, 1.718], [9.709, 5.363, 9.095], [6.342, 9.54, 7.819], [2.137, 9.296, 4.626], [0.527, 0.277, 3.572], [8.837, 5.481, 6.12], [5.984, 0.527, 5.513], [8.465, 0.178, 5.474], [2.996, 3.493, 2.591], [5.867, 1.739, 7.741], [8.684, 1.088, 2.538], [3.479, 0.011, 10.277], [0.696, 6.684, 5.216], [0.713, 2.527, 4.573], [0.969, 7.74, 9.506], [6.121, 1.306, 2.143], [3.095, 0.928, 1.722]], "Sn": [[4.8, 0.651, 0.64], [9.671, 7.323, 5.432], [4.562, 8.639, 7.223], [4.939, 7.819, 1.412], [4.366, 5.081, 3.298], [7.5, 1.78, 6.399], [7.242, 10.614, 2.006], [1.513, 3.951, 1.161], [9.586, 4.071, 7.408], [4.343, 1.206, 6.518], [9.939, 7.444, 9.292], [8.414, 7.759, 2.183], [9.718, 2.175, 1.149], [7.259, 2.798, 3.036], [10.331, 0.961, 5.106], [2.15, 1.707, 3.368], [6.973, 9.651, 5.428], [8.999, 4.78, 10.951], [1.672, 0.929, 0.097], [7.282, 9.424, 9.616], [2.312, 9.276, 10.043], [0.509, 9.262, 3.358], [7.012, 1.975, 9.388], [6.289, 6.458, 9.272], [10.347, 0.529, 8.599], [2.603, 7.374, 4.416]], "Zn": [[1.957, 10.492, 6.092], [10.199, 9.867, 0.342], [6.938, 6.083, 5.814], [0.276, 6.53, 1.721]]}}, "run_times": ["melt and quench on the learned potential PET-MAD-S 1.6, 6 runs (99 to 101 atoms): 7,591 to 13,020 s each on 4 vCPUs (AMD EPYC, Intel Xeon).", "r²SCAN response to a field in our DFT code, 4 runs (99 to 101 atoms): 28 to 34 s each on one H100."]}